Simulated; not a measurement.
{"formula": "Ba2AgPuO6", "space_group": "I4/m", "property": "Bader charges", "method": {"name": "r²SCAN+U (U = 1 eV on Pu), with Bader's analysis of the density", "program": "our DFT code", "known_error": "In our tests on over 100 crystals, our DFT code's and VASP's mean charges of an element differed by 0.01 e in the median, and by about 0.3 e at most, in perchlorates, where our DFT code's match a calculation with all the electrons."}, "notes": ["A Bader charge is not an oxidation state: in a salt it's usually smaller, and in an alloy it also counts how the atoms share the space.", "Our own script averages the atoms' charges, and gives any maximum of the density on a bond between two like atoms of a non-metal or metalloid to those atoms.", "The values leave out spin–orbit coupling.", "The remaining notes are on the crystal's structure and ground state.", "With spin–orbit coupling a gap in r²SCAN+U is usually too narrow, so it needn't be nearer the real one than the gap without.", "r²SCAN+U can choose the wrong magnetic order, or give one to a crystal that really has none."], "caution": "The crystal's structure or ground state is in some doubt; see the notes after the results.", "structure": {"cell": {"a": 6.031, "c": 8.77}, "sites": [["Ag", "2a", 0, 0, 0], ["Ba", "4d", 0, 0.5, 0.25], ["Pu", "2b", 0, 0, 0.5], ["O", "4e", 0, 0, 0.2701], ["O", "8h", 0.2172, 0.3242, 0]], "relaxed_in": "r²SCAN+U (U = 1 eV on Pu)", "starting_structure": "a calculated one, made by putting other elements into a structure from the Materials Project or the Crystallography Open Database and relaxing it with the learned potential PET-OMat"}, "values": {"mean_charges_e": {"Ag": 0.79, "Ba": 1.62, "Pu": 2.65, "O": -1.11}, "mean_basin_volumes_Å3": {"Ag": 16.2, "Ba": 23.8, "Pu": 12.8, "O": 13.8}}, "ground_state": {"method": "r²SCAN+U", "program": "our DFT code", "energy_above_hull_meV_per_atom": 0, "magnetic_order": "antiferromagnetic"}, "notes_on_the_results": {"notes": ["The remaining notes are on the crystal's structure and ground state.", "The ground state's moments on plutonium are the spins alone, without the orbital moments that spin–orbit coupling brings. The real moments on plutonium, and their order, may be quite different, or they may vanish."]}, "run_times": {"this_property": ["Our DFT code, r²SCAN+U single point with Bader charges (20 atoms, 108 k-points, spin-polarised): 43 s on 16 vCPUs (AMD EPYC)."]}}